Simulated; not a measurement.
{"formula": "KNa2GdBr6", "space_group": "R3", "property": "band gap", "method": {"name": "HSE06, without phonons or spin–orbit coupling", "program": "dft", "known_error": "In our tests on ten ionic halides to which it gave 4 to 6 eV, HSE06 was 1.1 to 2.6 eV narrower than the measured band gap."}, "notes": ["HSE06 with spin–orbit coupling isn't set up here for magnets.", "Coordinates of k are in the reciprocal axes of the conventional cell.", "The remaining notes are on the crystal's structure and ground state.", "r²SCAN+rVV10 can choose the wrong magnetic order, or give one to a crystal that really has none."], "caution": "The crystal's structure or ground state is in some doubt; see the notes after the results.", "structure": {"cell": {"a": 7.505, "c": 19.925}, "sites": [["K", "3a", 0, 0, 0], ["Na", "3a", 0, 0, 0.279], ["Na", "3a", 0, 0, 0.48], ["Gd", "3a", 0, 0, 0.791], ["Br", "9b", 0.0065, 0.4078, 0.0453], ["Br", "9b", 0.0132, 0.702, 0.8756]], "relaxed_in": "r²SCAN+rVV10", "starting_structure": "a calculated one, made by putting other elements into a structure from the Materials Project or the Crystallography Open Database and relaxing it with the learned potential PET-OMat"}, "values": {"band_gap_eV": 5.55, "gap_type": "direct", "valence_top_at": "Γ", "conduction_bottom_at": "Γ", "least_direct_gap_eV": 5.55, "band_gap_with_spin_orbit_eV": null}, "ground_state": {"method": "r²SCAN+rVV10", "program": "dft", "energy_above_hull_meV_per_atom": 33, "band_gap_eV": 3.58, "magnetic_order": "ferromagnetic", "kind_of_order_is_decided_in_this_method": false}, "notes_on_the_results": {"notes": ["Both edges belong to the majority spin.", "The conduction bands are as low at the zone-boundary point k = (0, 0.5, 1), to within 0.01 eV.", "The remaining notes are on the crystal's structure and ground state.", "The magnetic order is undecided, since the lowest states are too close to rank with confidence. The spins lie 7.5 Å or more apart and hardly couple, so they would be paramagnetic at all but the lowest temperatures.", "The gap depends on the order: in r²SCAN+rVV10 and on the same k-points, another state, with opposed spins and no net moment, has a gap that is 0.05 eV wider."]}, "run_times": {"this_property": ["HSE06 single point with band energies (10 atoms, 16 k-points, bands at 3 k-points, spin-polarised): 33 s on 16 vCPUs (AMD EPYC)."]}}